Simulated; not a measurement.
{"material": "Cmmm BiTi₈O₇(010) on Fm-3m NdSe(100)", "family": "joints between two conductors", "design": {"substrate": "NdSe", "film": "BiTi8O7", "fit": 1}, "method": "One abrupt interface between two stoichiometric slabs in vacuum, at 0 K, with the film strained to the substrate. Indices are on the axes of each space group's standard setting. Each crystal was relaxed beforehand in r²SCAN+rVV10 in VASP. The learned potential PET-MAD ranked its faces and endings, and with D3 chose the arrangement, and but for magnetic metals and some other magnets set the film's thinning and inner displacements and each slab's far face, which DFT holds as they are. r²SCAN+rVV10 in our DFT code (PAW, 480 eV, dipole correction) relaxed up to 6 Å on each side of the interface, and the same atoms of each slab alone, for up to three pairs of endings. The values are those of the pair with the highest work of separation less the cost of its two cuts, which is the potential's less what the bare slabs gain in DFT.", "check_against_measurements": {"summary": "The works were compared with published values for 30 pairs. The 6 pairs of solid elements, whose values rest on estimated surface energies, were 0.27 J/m² off (root mean square), but the 24 of a metal on a carbide, nitride or boride, mostly measured as liquid drops and then raised by 28% (the median by which the solid metals' calculated surface energies exceed their liquids' measured surface tensions), were 1.3 J/m² too high on average, and their differences hardly beat predicting none (1.15 against 1.26 J/m²). The work functions of 41 faces, nearly all of elements, were 0.31 eV off, and 0.11 eV too low on average. Works between other compounds, and the distance, are unchecked. About a fifth of the library was added after this comparison: most of its magnets, ordered alloys and semimetals, every crystal of over 24 atoms, and those with Pr, Nd or a noble gas.", "properties": {"work of separation": {"bar": "missed, with an error in a change of 1.18 J/m², against a bar of 0.45 and 1.44 for predicting no change", "least_change_taken_as_resolved": "1.45 J/m²"}, "contact potential": {"bar": "missed, with an error in a change of 0.41 eV, against a bar of 0.30 and 0.82 for predicting no change", "least_change_taken_as_resolved": "0.45 eV"}}}, "warnings": ["The 4f electrons of Nd are held in the core, as for a trivalent atom, by pslibrary's PAW files with an added f projector that was set by agreement with VASP.", "Nothing tests how far the two crystals would react in time, or whether this interface could be grown. Other faces, endings or oxygen contents can give very different values."], "caution": "Some of these results are doubtful; see the notes after them.", "substrate": {"formula": "NdSe", "space_group": "Fm-3m", "lattice_lengths_A": [5.956, 5.956, 5.956], "face": "(100)", "cells_in_the_ending": 1, "outer_planes_before_relaxing": "NdSe, NdSe at 3.0 Å", "on_the_relaxed_bare_face": "each element's outermost atom lies at a depth of 0.0 Å for Se and 0.4 Å for Nd", "bare_work_function_eV": 2.46}, "film": {"formula": "BiTi8O7", "space_group": "Cmmm", "lattice_lengths_A": [7.797, 16.784, 3.012], "face": "(010)", "cells_in_the_ending": 1, "outer_planes_before_relaxing": "O₂, Ti₂O at 0.9 Å, Ti at 1.4 Å, Ti at 3.0 Å", "on_the_relaxed_bare_face": "each element's outermost atom lies at a depth of 0.0 Å for O, 0.8 Å for Ti and 6.4 Å for Bi", "note": "The lattice lengths are the unstrained crystal's, and the bare levels the strained film's.", "bare_work_function_eV": 4.3}, "fit": "4 cells of BiTi₈O₇(010) on 5 of NdSe(100), with [001] along [001], in 88.7 Å² and 168 atoms; the film is strained by −1.1% and −4.5% in the plane and +2.4% along its normal", "values": {"work_of_separation_J_per_m2": 1.35, "shortest_distance_across_A": 2.33, "contact_potential_eV": 1.84}, "standard_errors": {}, "definitions": {"work_of_separation_J_per_m2": "The energy to part the interface into two relaxed slabs, with the film still strained.", "shortest_distance_across_A": "The shortest distance between an atom of the substrate and one of the film.", "contact_potential_eV": "The film's work function less the substrate's, on the bare faces that join."}, "search": ["the learned potential PET-MAD, with D3's dispersion, relaxed 32 placings of 2 pairs of endings, and has a work of separation of 1.72 J/m² for this one", "NdSe ends, before relaxing and in one cell of its face, in NdSe, NdSe at 3.0 Å", "BiTi₈O₇ ends, before relaxing and in one cell of its face, in O₂, Ti₂O at 0.9 Å, Ti at 1.4 Å, Ti at 3.0 Å", "the potential has no spin, and was given La in place of Nd"], "other_endings": ["in the same DFT with BiTi₈O₇ ending in BiTi₂O, O₂ at 2.0 Å, Ti₂O at 2.9 Å, which ranks 0.45 J/m² behind: contact potential +0.75 eV and work of separation 0.85 J/m², with a bare work function of 3.21 eV for BiTi₈O₇ and Ti–Se nearest across (its joined cell's furthest atom, of Ti, moved 0.46 Å)"], "bonding": "shortest distance across 2.33 Å (O–Nd, the film's atom first); contacts within 1.17 times their covalent radii and 0.7 Å of both atoms' shortest: O–Nd 13.5 per nm² at 2.33–2.57 Å, Ti–Nd 4.5 per nm² at 3.08–3.73 Å", "structure": {"cell_A": [[4.212, 4.212, 0.0], [-12.635, 8.423, 0.0], [0.0, 0.0, 40.96]], "symbols": "Nd Se Nd Se Nd Se Nd Se Nd Se Nd Se Nd Se Nd Se Nd Se Nd Se Nd Se Nd Se Nd Se Nd Se Nd Se Nd Se Nd Se Nd Se Nd Se Nd Se Bi Ti Ti O O O Ti Ti O Ti Ti O Ti Ti O O Bi Ti Ti O O O Ti Ti O Ti Ti O Ti Ti O O Bi Ti Ti O O O Ti Ti O Ti Ti O Ti Ti O O Bi Ti Ti O O O Ti Ti O Ti Ti O Ti Ti O O Bi Ti Ti O O O Ti Ti O Ti Ti O Ti Ti O O Bi Ti Ti O O O Ti Ti O Ti Ti O Ti Ti O O Bi Ti Ti O O O Ti Ti O Ti Ti O Ti Ti O O Bi Ti Ti O O O Ti Ti O Ti Ti O Ti Ti O O", "substrate_atoms": 40, "positions_from_the_learned_potential_A": [[-6.32, 10.54, 6.94], [-8.42, 8.43, 6.62], [-8.42, 8.43, 9.81], [-6.32, 10.53, 9.85], [-6.31, 10.53, 12.9], [-8.42, 8.42, 13.01], [-8.42, 8.43, 16.04], [-6.31, 10.53, 16.06], [-2.11, 6.32, 6.94], [-4.21, 4.22, 6.62], [-4.21, 4.21, 9.81], [-2.11, 6.32, 9.85], [-2.11, 6.32, 12.82], [-4.21, 4.21, 12.99], [-4.32, 4.31, 16.4], [-2.0, 6.21, 15.79], [-6.32, 6.32, 6.94], [-4.21, 8.43, 6.62], [-4.21, 8.43, 9.81], [-6.32, 6.32, 9.85], [-6.31, 6.32, 12.82], [-4.21, 8.42, 12.94], [-3.97, 8.18, 17.01], [-6.33, 6.33, 15.78], [2.1, 2.11, 6.94], [-0.0, 0.01, 6.62], [-0.0, 0.0, 9.81], [2.11, 2.11, 9.85], [2.11, 2.11, 12.82], [-12.63, 8.43, 12.94], [-0.25, 0.24, 17.03], [-10.52, 10.52, 15.78], [-2.11, 2.11, 6.94], [-0.0, 4.22, 6.62], [-0.0, 4.21, 9.81], [-2.11, 2.11, 9.85], [-2.1, 2.1, 12.82], [0.0, 4.21, 12.99], [0.11, 4.1, 16.39], [-2.22, 2.22, 15.79], [-6.31, 10.51, 34.34], [-9.06, 11.14, 33.57], [1.68, 4.61, 33.56], [-0.53, 0.51, 33.87], [-9.07, 11.16, 31.68], [1.7, 4.6, 31.68], [-7.29, 11.49, 30.75], [-2.17, 2.16, 30.74], [-7.37, 9.46, 30.63], [2.64, 3.67, 30.18], [0.0, 6.31, 28.64], [2.63, 3.67, 28.19], [-7.96, 12.15, 28.04], [-1.51, 1.5, 28.05], [-8.3, 10.39, 27.13], [0.92, 5.37, 27.14], [-0.52, 0.51, 25.12], [0.94, 5.4, 25.12], [-8.3, 10.36, 25.12], [-6.31, 10.51, 25.12], [0.93, 5.38, 23.11], [-8.33, 10.42, 23.12], [-1.52, 1.52, 22.18], [-7.99, 12.19, 22.19], [2.62, 3.7, 22.01], [-7.38, 9.45, 21.71], [2.61, 3.71, 20.02], [-7.37, 9.46, 19.72], [-2.14, 2.14, 19.39], [-7.3, 11.5, 19.68], [1.63, 4.6, 18.41], [-8.97, 11.14, 18.62], [-1.05, 5.25, 34.34], [-3.79, 5.87, 33.57], [-5.69, 7.77, 33.56], [-3.69, 7.88, 33.87], [-3.8, 5.89, 31.68], [-5.67, 7.76, 31.68], [-2.03, 6.23, 30.75], [-5.33, 9.53, 30.74], [-2.1, 4.2, 30.63], [-4.73, 6.83, 30.18], [-7.37, 9.46, 28.64], [-4.74, 6.83, 28.19], [-2.7, 6.89, 28.04], [-4.67, 8.87, 28.05], [-3.03, 5.13, 27.13], [-6.45, 8.53, 27.14], [-3.68, 7.88, 25.12], [-6.43, 8.56, 25.12], [-3.04, 5.1, 25.12], [-1.05, 5.25, 25.12], [-6.41, 8.51, 23.13], [-3.03, 5.13, 23.1], [-4.64, 8.85, 22.2], [-2.68, 6.88, 22.16], [-4.72, 6.82, 22.01], [-2.1, 4.2, 21.62], [-4.7, 6.81, 20.02], [-2.1, 4.2, 19.61], [-5.33, 9.54, 19.67], [-2.06, 6.27, 19.39], [-5.69, 7.87, 18.62], [-3.82, 5.83, 18.42], [-8.42, 8.41, 34.34], [-11.16, 9.03, 33.57], [-0.42, 2.5, 33.56], [1.58, 2.61, 33.87], [-11.17, 9.05, 31.68], [-0.4, 2.5, 31.68], [-9.4, 9.39, 30.75], [-0.07, 4.27, 30.74], [-9.47, 7.35, 30.63], [0.53, 1.56, 30.18], [-2.11, 4.2, 28.64], [0.53, 1.56, 28.19], [-10.07, 10.05, 28.04], [0.59, 3.61, 28.05], [-10.4, 8.29, 27.13], [-1.18, 3.27, 27.14], [1.59, 2.62, 25.12], [-1.16, 3.29, 25.12], [-10.41, 8.26, 25.12], [-8.42, 8.41, 25.12], [-1.18, 3.27, 23.11], [-10.43, 8.32, 23.12], [0.59, 3.62, 22.19], [-10.09, 10.08, 22.17], [0.51, 1.59, 22.01], [-9.46, 7.37, 21.71], [0.49, 1.6, 20.02], [-9.47, 7.36, 19.72], [-0.06, 4.27, 19.55], [-9.43, 9.42, 19.56], [-0.39, 2.58, 18.41], [-11.15, 8.96, 18.62], [-3.15, 3.14, 34.34], [-1.69, 7.98, 33.57], [-7.79, 5.66, 33.56], [-5.79, 5.77, 33.87], [-1.7, 8.0, 31.68], [-7.77, 5.66, 31.68], [-4.13, 4.12, 30.75], [-7.44, 7.43, 30.74], [0.0, 6.3, 30.63], [-6.84, 4.72, 30.18], [-9.48, 7.36, 28.64], [-6.84, 4.72, 28.19], [-4.8, 4.78, 28.04], [-6.78, 6.77, 28.05], [-0.93, 7.23, 27.13], [-8.55, 6.43, 27.14], [-5.78, 5.78, 25.12], [-8.53, 6.45, 25.12], [-0.93, 7.2, 25.12], [-3.16, 3.14, 25.12], [-8.52, 6.41, 23.13], [-0.93, 7.23, 23.1], [-6.75, 6.74, 22.17], [-4.79, 4.78, 22.18], [-6.82, 4.71, 22.01], [0.01, 6.3, 21.62], [-6.81, 4.7, 20.02], [0.0, 6.31, 19.61], [-7.42, 7.41, 19.56], [-4.14, 4.13, 19.56], [-7.88, 5.68, 18.62], [-1.63, 8.02, 18.42]], "relaxed_positions_A": [[-6.32, 10.54, 6.94], [-8.42, 8.43, 6.62], [-8.42, 8.43, 9.81], [-6.32, 10.53, 9.85], [-6.32, 10.53, 12.84], [-8.42, 8.42, 12.92], [-8.42, 8.42, 15.9], [-6.31, 10.53, 15.96], [-2.11, 6.32, 6.94], [-4.21, 4.22, 6.62], [-4.21, 4.21, 9.81], [-2.11, 6.32, 9.85], [-2.11, 6.32, 12.74], [-4.21, 4.21, 12.91], [-4.33, 4.33, 16.37], [-1.96, 6.17, 15.67], [-6.32, 6.32, 6.94], [-4.21, 8.43, 6.62], [-4.21, 8.43, 9.81], [-6.32, 6.32, 9.85], [-6.31, 6.31, 12.76], [-4.21, 8.42, 12.88], [-3.87, 8.07, 17.08], [-6.31, 6.31, 15.68], [2.1, 2.11, 6.94], [-0.0, 0.01, 6.62], [-0.0, 0.0, 9.81], [2.11, 2.11, 9.85], [2.1, 2.11, 12.76], [-12.64, 8.43, 12.88], [-0.35, 0.34, 17.08], [-10.53, 10.53, 15.68], [-2.11, 2.11, 6.94], [-0.0, 4.22, 6.62], [-0.0, 4.21, 9.81], [-2.11, 2.11, 9.85], [-2.1, 2.1, 12.74], [-0.0, 4.21, 12.91], [0.12, 4.09, 16.37], [-2.25, 2.25, 15.68], [-6.32, 10.52, 34.2], [-9.06, 11.15, 33.43], [1.68, 4.62, 33.42], [-0.53, 0.52, 33.73], [-9.07, 11.17, 31.54], [1.7, 4.61, 31.54], [-7.3, 11.5, 30.61], [-2.18, 2.17, 30.6], [-7.37, 9.47, 30.49], [2.63, 3.68, 30.04], [-0.0, 6.32, 28.5], [2.63, 3.68, 28.05], [-7.96, 12.16, 27.9], [-1.52, 1.52, 27.91], [-8.3, 10.4, 26.99], [0.92, 5.39, 27.0], [-0.52, 0.52, 24.98], [0.94, 5.41, 24.98], [-8.31, 10.37, 24.98], [-6.32, 10.53, 24.98], [0.9, 5.39, 22.96], [-8.31, 10.39, 22.97], [-1.52, 1.51, 22.09], [-7.99, 12.2, 22.11], [2.61, 3.68, 21.95], [-7.38, 9.46, 21.5], [2.65, 3.73, 19.95], [-7.34, 9.5, 19.49], [-2.15, 2.14, 19.28], [-7.31, 11.52, 19.5], [1.61, 4.59, 18.3], [-9.01, 11.14, 18.5], [-1.05, 5.26, 34.2], [-3.8, 5.89, 33.43], [-5.69, 7.78, 33.42], [-3.69, 7.89, 33.73], [-3.81, 5.91, 31.54], [-5.67, 7.77, 31.54], [-2.03, 6.24, 30.61], [-5.34, 9.54, 30.6], [-2.11, 4.21, 30.49], [-4.74, 6.84, 30.04], [-7.37, 9.48, 28.5], [-4.74, 6.84, 28.05], [-2.7, 6.9, 27.9], [-4.68, 8.89, 27.91], [-3.04, 5.14, 26.99], [-6.45, 8.54, 27.0], [-3.68, 7.89, 24.98], [-6.43, 8.57, 24.98], [-3.04, 5.11, 24.98], [-1.05, 5.26, 24.98], [-6.45, 8.54, 22.97], [-3.03, 5.1, 22.95], [-4.64, 8.85, 22.12], [-2.7, 6.9, 22.09], [-4.73, 6.82, 21.95], [-2.1, 4.21, 21.44], [-4.68, 6.85, 19.95], [-2.11, 4.2, 19.4], [-5.32, 9.53, 19.51], [-2.06, 6.27, 19.28], [-5.7, 7.83, 18.51], [-3.83, 5.82, 18.3], [-8.42, 8.42, 34.2], [-11.17, 9.04, 33.43], [-0.43, 2.52, 33.42], [1.57, 2.62, 33.73], [-11.18, 9.06, 31.54], [-0.41, 2.51, 31.54], [-9.4, 9.4, 30.61], [-0.07, 4.28, 30.6], [-9.48, 7.37, 30.49], [0.53, 1.57, 30.04], [-2.11, 4.21, 28.5], [0.52, 1.58, 28.05], [-10.07, 10.06, 27.9], [0.59, 3.62, 27.91], [-10.41, 8.3, 26.99], [-1.19, 3.28, 27.0], [1.58, 2.63, 24.98], [-1.17, 3.3, 24.98], [-10.41, 8.27, 24.98], [-8.42, 8.42, 24.98], [-1.19, 3.31, 22.96], [-10.39, 8.3, 22.97], [0.59, 3.62, 22.07], [-10.09, 10.08, 22.04], [0.52, 1.6, 21.95], [-9.46, 7.38, 21.5], [0.47, 1.56, 19.95], [-9.51, 7.33, 19.49], [-0.07, 4.27, 19.44], [-9.4, 9.4, 19.36], [-0.38, 2.6, 18.3], [-11.15, 9.0, 18.5], [-3.16, 3.15, 34.2], [-1.69, 7.99, 33.43], [-7.8, 5.67, 33.42], [-5.8, 5.78, 33.73], [-1.7, 8.01, 31.54], [-7.78, 5.67, 31.54], [-4.14, 4.13, 30.61], [-7.44, 7.44, 30.6], [-0.0, 6.31, 30.49], [-6.84, 4.73, 30.04], [-9.48, 7.37, 28.5], [-6.85, 4.73, 28.05], [-4.81, 4.79, 27.9], [-6.78, 6.78, 27.91], [-0.93, 7.25, 26.99], [-8.56, 6.44, 27.0], [-5.79, 5.79, 24.98], [-8.54, 6.46, 24.98], [-0.94, 7.21, 24.98], [-3.16, 3.15, 24.98], [-8.54, 6.45, 22.97], [-0.9, 7.23, 22.95], [-6.76, 6.76, 22.04], [-4.8, 4.8, 22.06], [-6.82, 4.73, 21.95], [-0.0, 6.31, 21.45], [-6.86, 4.68, 19.95], [0.0, 6.31, 19.4], [-7.45, 7.44, 19.36], [-4.14, 4.14, 19.44], [-7.84, 5.69, 18.51], [-1.61, 8.04, 18.3]], "largest_force_eV_per_A": 0.048}, "notes_on_the_results": {"warnings": ["The joined cell has rearranged, moving an atom of Nd in NdSe by 1.3 Å, and another search could end elsewhere."]}, "run_times": ["structure search with the learned potential PET-MAD and D3 (168 atoms): 290 s on 16 vCPUs (AMD EPYC).", "r²SCAN+rVV10 relaxation of a slab in our DFT code, 6 runs (40 to 168 atoms): 35 to 3,002 s each on 16 vCPUs (AMD EPYC, Intel Xeon).", "r²SCAN+rVV10 single point of a slab in our DFT code, 5 runs (40 to 168 atoms): 14 to 551 s each on 16 vCPUs (AMD EPYC)."]}